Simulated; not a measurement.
{"formula": "Cu2TeS3", "space_group": "Cc", "property": "effective masses", "method": {"name": "r²SCAN without spin–orbit coupling or phonons, as the bare bands' conductivity masses, averaged over each edge's carriers at 300 K", "program": "The DFT code and BoltzTraP2 26.3.1"}, "notes": ["A carrier's mass is the harmonic mean over directions.", "The distance to the next band is the least at one k-point, among the states within 0.1 eV of the edge.", "Spin–orbit coupling on its heavy atoms can change the masses markedly.", "Coordinates of k are in the reciprocal axes of the conventional cell.", "The remaining notes are on the crystal's structure and ground state.", "r²SCAN puts Cu's and Ag's filled d levels too high, so such a compound's gap is typically 0.6 to 1.1 eV too narrow, and can close."], "caution": "Some of these results are doubtful; see the notes after them.", "structure": {"cell": {"a": 6.412, "b": 10.98, "c": 7.232, "beta": 108.11}, "sites": [["Cu", "4a", 0, 0.0588, 0], ["Cu", "4a", 0.0409, 0.2603, 0.5118], ["Te", "4a", 0.0145, 0.3691, 0.975], ["S", "4a", 0.3651, 0.058, 0.04], ["S", "4a", 0.4012, 0.3977, 0.1589], ["S", "4a", 0.4087, 0.281, 0.6783]], "relaxed_in": "r²SCAN", "starting_structure": "a calculated one from the Alexandria database"}, "values": {"electron_mass_mₑ": 0.69, "electron_masses_by_direction_mₑ": {"at 7° from a": 0.63, "along b": 0.65, "at 7° from the normal to the ab plane": 0.83}, "electron_density_of_states_mass_mₑ": 1.1, "effective_density_of_conduction_states_at_300_K_per_cm3": 2.8e+19, "conduction_bottom_at": "near k = (0.73, 0, −0.37)", "distance_to_the_next_conduction_band_eV": 0.21, "hole_mass_mₑ": 1.5, "hole_masses_by_direction_mₑ": {"along b": 1.1, "at 18° from [10−1]": 1.2, "at 10° from [101]": 3.2}, "hole_density_of_states_mass_mₑ": 2.2, "effective_density_of_valence_states_at_300_K_per_cm3": 8.1e+19, "valence_top_at": "Γ", "distance_to_the_next_valence_band_eV": 0.02}, "ground_state": {"method": "r²SCAN", "program": "dft", "energy_above_hull_meV_per_atom": 57, "magnetic_order": "none"}, "notes_on_the_results": {"notes": ["The gap of these bands, 0.85 eV, is well under HSE06's with spin–orbit coupling, 1.47, so their edges may be other states than the real ones, or have other shapes."], "on_the_method": {"known_error": "These bands' gap is far from HSE06's, which our tests don't cover, and a light band's mass can then be off by a factor of two or more."}}, "run_times": {"this_property": ["r²SCAN single point with band energies, 5 runs (12 atoms, 100 k-points): from 12 s (bands at 72 k-points) to 29 s (bands at 320 k-points) on 16 vCPUs (AMD EPYC), summing to 1.9 min.", "BoltzTraP2, band interpolation and Boltzmann transport (12 atoms, 6 bands, 571 irreducible k-points): 7 s on 4 vCPUs (AMD EPYC).", "Together these used 31 vCPU-minutes."]}}